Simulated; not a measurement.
{"property": "capture of carriers at a defect's level", "host": "monoclinic HfO₂", "formula": "HfO2", "space_group": "P2_1/c", "defect": "an interstitial H next to an interstitial H", "symbol": "H_i–H_i", "level": "(+2/+1)", "series": ["Capture at the levels of H_i–H_i in monoclinic HfO₂", "Capture at the (+2/+1) level of H_i in monoclinic HfO₂, alone and with a neighbouring defect"], "method": "Every value is calculated by DFT, and not measured, in our plane-wave PAW DFT code. Each is under its method's name: the screened hybrid HSE06; DD-r²SCAN, which is r²SCAN with a share of 1/ε∞ = 0.22 of unscreened exact exchange; the middle-range hybrid HISS; or plain r²SCAN, whose gap is too narrow. The cell has 144 sites, on r²SCAN's lattice, with one mean-value k-point and smooth cutoffs centred on 510 eV (HSE06 and HISS) and 540 eV (DD-r²SCAN and r²SCAN). Each charge's start came from a search of many sites, shapes and spins in r²SCAN and HSE06, on an earlier build. HSE06 relaxed those starts. To find two states that a downhill path joins, one charge's structure is then given the other charge and relaxed. Each method relaxed both states at those spins, and followed each along the line through the minima, with closed shells kept unpolarised. Lower electronic states were searched for at both minima's structures, and not at the other points. The points take a looser SCF tolerance than the default, which moved a test's energy by under 0.2 meV. Where the carrier leaves its orbital on the defect, the difference of the two curves is extended as a straight line. Levels have Kumagai and Oba's correction (Phys. Rev. B 89, 195205), and count from that method's own band edges. The ions beyond the cell are added, as a second vibration that a point charge displaces, to the relaxation energies, Huang–Rhys factors, light, barriers and cross-sections. Cross-sections follow Alkauskas, Yan and Van de Walle (Phys. Rev. B 90, 075202), on each method's anharmonic curves. All take HSE06's electron–phonon coupling with the bands within 26 meV of the edge, uncorrected for the cell's charge, and a point charge's Sommerfeld factor at HSE06's harmonic mean mass. That analysis is by our own code. There is no spin–orbit coupling, dispersion term, vibrational entropy or narrowing of the gap by vibrations.", "lab_check": {"result": "This kind missed most of the marks that were set before it was compared with measurements. Only its levels passed. The figures are HSE06's, mostly for Si, Ge and GaN, and no gate oxide or silicon nitride was checked.", "levels": "Passed in HSE06 and DD-r²SCAN, and missed in the other two. 55 of 57 were found, and missed by 0.13 eV on average (10% of the gap), and by up to 0.67. DD-r²SCAN's missed by 0.13, HISS's by 0.18 and r²SCAN's by 0.28. Differences within a host missed by 0.14 eV, which is 90% of their mean size, though those over 0.2 eV had the right sign in 93% of pairs. The only three in oxides (Ga₂O₃ and ZnO) were all about 0.4 eV too shallow (34 to 71% of their depth). HSE06's gaps of GaN and AlN are 8% too narrow, and the other hybrids' 5 to 16% too wide. Oxides' gaps may be further off.", "relaxation_energies": "Missed. 20 were too large by 0.17 eV on average (53% of the measured mean), as an offset and not a factor, and the other hybrids' were larger still. In GaN about 0.07 eV of that comes from how the measured ones are defined. Changes within a host were good to 28%, and those over 0.1 eV had the right sign in 96% of pairs. Ten phonon energies were 37% too low, largely as they leave out the ions beyond the cell.", "light": "Missed. All 16 energies were too low, by 0.45 eV on average (17%; DD-r²SCAN's missed by 12% and HISS's by 11%) and by up to 1.3 in ZnO, though changes over 0.2 eV within a host all had the right sign. Ten widths in GaN were within 11% on average, but their order was unreliable.", "cross_sections": "Missed badly. 30 of 44 got a value. The 16 that release under three times their relaxation energy were off by a median factor of 10, and by up to 10⁵. The other 14 were off by a median factor of about 6,000, and by up to 10¹⁰ or more, nearly all too low, as were all 7 at attractive centres.", "barriers": "Missed. The cross-sections' own had a value for only 11, which missed by 0.02 eV on average, or as much as their size. Of the 16 classical barriers on the curves, 8 were under 0.1 eV, and the rest were 0.12 to 2.3 eV. So a high barrier or a small cross-section here doesn't show that the real capture is slow."}, "known_error": "A random sample, of 69 levels of 25 defects, was repeated in HSE06 in a cell about twice as large, at one k-point. In gaps over 2 eV the levels moved by 0.3% of the gap on average, the relaxation energies by 1.5% of their mean and the barriers by 5% of theirs. In narrower gaps those were 1.3%, 7% and 27%, the last mostly in a few cases. Cross-sections typically moved under twofold, but at worst by over 10⁵ (in Ge). By the later, fuller set of those repeats, about one in nine distances between the minima, and one in seven Huang–Rhys factors, moved by 10% or more. Searching 26 crossings in all coordinates changed their barriers by about 20% of their mean, and lowered 5 by over 0.1 eV. In a small cell, VASP's HSE06 repeated 172 sums of the two relaxation energies to 0.3% of their mean in the wider gaps, and to 0.5% in the narrower. In one more it ended in another electronic state, and was 55% higher. A barrier that rests on an extended curve is rough. Searching 61 defects again, with three times the random moves, found a lower state at 7 of their 183 stable charges (4%).", "definitions": "Q is the mass-weighted distance along the straight line from the higher charge's minimum (x = 0) to the lower's (x = 1). A charge's relaxation energy is its energy at the other's structure above its own minimum. Its phonon energy is from the cell's curvature along Q about that minimum, and its Huang–Rhys factor counts the phonons in its relaxation. A barrier on the curves is the least classical energy at which the two states meet, with the carrier at its band's edge. Tunnelling or a crossing off the line can make a real activation energy far lower, and a repulsive centre's field adds to it. Marcus's is (released − λ)²/4λ, for the mean relaxation energy λ, where the two are within twofold. A capture is inverted if it releases more than the final charge's relaxation energy. Light's energies are vertical ones, between the level and that band's edge. They're given where they lie in the gap and both charges keep the carrier on the defect, and don't show that it glows. A width is at half height, for a Gaussian. It takes one vibration along the line for all those in the cell, and so is narrower than they would give wherever soft and stiff ones both take part. A cross-section is for direct capture by many phonons alone, into one final structure, and is the coefficient over √(3kT/m), with the density-of-states mass. It leaves out capture through excited or hydrogen-like states, other vibrations, Auger capture and light, so a real one can be far larger. The carrier is taken to be in its band, though many oxides trap holes by themselves. A host's atom between the sites, with an empty site beside it, has sometimes just swung aside by about 1 Å, with its bonds whole. A small v is a vacancy.", "notes_with_values_in_HSE06_unless_they_name_another_method": ["In this host HSE06 traps a hole with no defect, about 0.11 eV from its band's edge. So a defect binds one only by as much as its level is deeper than that.", "Some of these results are doubtful; see the notes after them."], "band_gap_eV": {"HSE06": 5.72, "DD-r²SCAN": 6.58, "HISS": 6.58, "r²SCAN": 4.59}, "level_above_valence_band_eV": {"HSE06": 5.32, "DD-r²SCAN": 5.84, "HISS": 6.08}, "distance_between_the_minima_u½Å": {"HSE06": 2.23, "DD-r²SCAN": 2.41, "HISS": 2.39}, "longest_move_of_an_atom_Å": {"HSE06": 0.19, "DD-r²SCAN": 0.2, "HISS": 0.19}, "part_of_each_relaxation_energy_from_ions_beyond_the_cell_eV": 0.28, "states": [{"charge": 2, "net_spin_μB": 0, "structure_in_HSE06": "One H lies between the sites, with 1 O at 0.97 Å. One H lies between the sites, with 1 O at 0.97 Å. Those two atoms are 2.58 Å apart.", "relaxation_energy_eV": {"HSE06": 0.97, "DD-r²SCAN": 1.09, "HISS": 1.11}, "phonon_energy_meV": {"HSE06": 34, "DD-r²SCAN": 34, "HISS": 34}, "Huang_Rhys_factor": {"HSE06": 24.0, "DD-r²SCAN": 27.0, "HISS": 27.0}}, {"charge": 1, "net_spin_μB": 1, "structure_in_HSE06": "One H lies between the sites, with 1 O at 0.98 Å. One H lies between the sites, with 1 O at 0.97 Å. Those two atoms are 2.53 Å apart.", "relaxation_is_a_rough_one_from_an_extended_curve_in": "HSE06, DD-r²SCAN and HISS", "relaxation_energy_eV": {"HSE06": 0.68, "DD-r²SCAN": 0.83, "HISS": 0.86}, "phonon_energy_meV": {"HSE06": 29, "DD-r²SCAN": 30, "HISS": 31}, "Huang_Rhys_factor": {"HSE06": 17.0, "DD-r²SCAN": 21.0, "HISS": 22.0}}], "electron_capture": {"reaction": "H_i–H_i(+2) + e⁻ → H_i–H_i(+1)", "centre": "attractive", "energy_released_eV": {"HSE06": 0.4, "DD-r²SCAN": 0.74, "HISS": 0.5}, "barrier_rests_on_an_extended_curve_in": "HSE06, DD-r²SCAN and HISS", "barrier_on_the_curves_eV": {"HSE06": 0.03, "DD-r²SCAN": 0.0, "HISS": 0.04}, "Marcus's_barrier_eV": {"HSE06": 0.06, "DD-r²SCAN": 0.01, "HISS": 0.06}, "absorbed_light_that_frees_the_carrier_eV": {"HSE06": 1.37, "DD-r²SCAN": 1.83, "HISS": 1.61}, "doubts_on_the_cross_section": "A value over 2.7e-14 cm² passes what s-wave scattering allows at 300 K, so it only shows that the capture is very fast.", "direct_multiphonon_cross_section_at_300_K_cm²": {"HSE06": 1.7e-12, "DD-r²SCAN": 5.2e-12, "HISS": 1.3e-12}, "its_range_among_the_hybrids_in_decades": 0.6, "in_HSE06": {"coupling_eV_per_u½Å": 0.13, "coupling_taken_at": "H_i–H_i(+1)", "Sommerfeld_factor_at_300_K": 21.0, "coefficient_at_300_K_cm³_per_s": 1.6e-05, "cross_section_cm²": {"150 K": 3.2e-12, "450 K": 1.2e-12}, "its_activation_energy_near_300_K_eV": -0.02}}, "hole_capture": {"reaction": "H_i–H_i(+1) + h⁺ → H_i–H_i(+2)", "centre": "repulsive", "energy_released_eV": {"HSE06": 5.32, "DD-r²SCAN": 5.84, "HISS": 6.08}, "barrier_on_the_curves_eV": {"HSE06": "over 2.5", "DD-r²SCAN": "over 2.5", "HISS": "over 2.5"}, "Marcus's_barrier_eV": {"HSE06": "over 2.5", "DD-r²SCAN": "over 2.5", "HISS": "over 2.5"}, "emitted_light_eV": {"HSE06": 4.35, "DD-r²SCAN": 4.75, "HISS": 4.97}, "its_width_at_0_K_eV": {"HSE06": 0.54, "DD-r²SCAN": 0.55, "HISS": 0.56}, "doubts_on_the_cross_section": "In HSE06 the capture releases over three times its relaxation energy, where one vibration gives far too little, and other routes usually take over.", "direct_multiphonon_cross_section_at_300_K_cm²": {"HSE06": "under 1e-24", "DD-r²SCAN": "under 1e-24", "HISS": "under 1e-24"}, "in_HSE06": {"coupling_eV_per_u½Å": 0.0073, "coupling_taken_at": "H_i–H_i(+1)", "Sommerfeld_factor_at_300_K": 0.0014}}, "agreement_between_methods": {"the_level_lies": {"in the gap's upper half": "HSE06, DD-r²SCAN and HISS"}, "the_lower_barrier_on_the_curves_is": {"the electron's": "HSE06, DD-r²SCAN and HISS"}, "the_electron's_capture_is": {"not inverted": "HSE06, DD-r²SCAN and HISS"}, "the_hole's_capture_is": {"inverted": "HSE06, DD-r²SCAN and HISS"}, "range_of_λ_among_the_hybrids_as_percent_of_its_mean": 17}, "atoms_in_HSE06": {"orbital_that_takes_the_carrier": "By Löwdin's projections at x = 0.5 and one k-point, which can make like atoms differ, it has 29% on Hf1 (mostly d), 14% on Hf6 (mostly d), 6% on Hf5 (mostly d) and 5% on Hf7 (mostly d), and 19% on the half of the atoms that is furthest from the defect.", "bonds_and_near_distances_that_change_most_Å_from_+2_to_+1": ["Hf1–Hf6 3.35 → 3.20", "Hf7–O10 2.254 → 2.119", "Hf1–O8 2.125 → 2.206", "Hf1–O10 2.064 → 2.129", "O9–Hf1 2.167 → 2.225", "Hf6–O12 2.013 → 2.062", "Hf6–O11 2.117 → 2.163"], "columns": "atom | place at x = 0, in Å from the defect's middle | move to x = 1, in Å | moments at x = 0 and 1, in μB | Bader charges likewise", "nearest_atoms": ["H1 | -0.50 0.05 -1.19 | 0.05 0.03 0.03 | 0.00 0.01 | 0.60 0.60", "H2 | 0.50 -0.05 1.19 | 0.00 0.02 -0.01 | 0.00 0.00 | 0.60 0.60", "O1 | 0.12 0.71 1.66 | -0.01 0.00 0.02 | 0.00 0.00 | -1.33 -1.33", "O2 | -0.12 -0.71 -1.66 | 0.01 0.02 0.00 | 0.00 0.01 | -1.33 -1.34", "O3 | 0.50 1.69 -0.81 | -0.07 -0.02 0.06 | 0.00 0.03 | -1.37 -1.38", "O4 | -0.50 -1.69 0.81 | 0.00 0.00 0.00 | 0.00 0.00 | -1.37 -1.38", "O5 | 1.86 -1.32 2.49 | 0.00 0.00 0.01 | 0.00 0.00 | -1.41 -1.41", "O6 | -1.86 1.32 -2.49 | -0.01 0.01 0.00 | 0.00 0.00 | -1.41 -1.41", "Hf1 | 1.83 0.28 -1.55 | 0.02 0.08 -0.04 | 0.00 0.33 | 2.76 2.50", "Hf2 | -1.83 -0.28 1.55 | 0.00 0.00 0.00 | 0.00 0.00 | 2.76 2.75", "O7 | -2.30 1.21 0.11 | -0.02 0.00 0.01 | 0.00 0.00 | -1.41 -1.41", "O8 | 2.30 -1.21 -0.11 | 0.02 0.01 0.01 | 0.00 0.01 | -1.41 -1.42", "Hf3 | 0.81 0.17 3.76 | 0.00 0.00 0.01 | 0.00 0.00 | 2.77 2.77", "Hf4 | -0.81 -0.17 -3.76 | 0.01 0.00 0.01 | 0.00 0.01 | 2.77 2.77", "O9 | 2.74 -1.31 -2.72 | 0.02 -0.02 -0.01 | 0.00 0.01 | -1.41 -1.41", "O10 | 3.29 1.37 -2.52 | 0.16 -0.04 -0.09 | 0.00 0.05 | -1.40 -1.44", "Hf5 | 2.10 2.39 -4.15 | 0.02 0.00 0.02 | 0.00 0.08 | 2.78 2.73", "Hf6 | 3.94 2.85 -1.10 | -0.07 -0.04 -0.02 | 0.00 0.18 | 2.77 2.66", "O11 | 4.63 3.47 0.80 | -0.01 0.00 -0.01 | 0.00 0.00 | -1.36 -1.36", "Hf7 | 4.34 -0.22 -3.73 | -0.01 -0.01 -0.01 | 0.00 0.04 | 2.77 2.76", "O12 | 5.07 4.35 -1.82 | -0.02 -0.01 0.00 | 0.00 0.00 | -1.35 -1.36"]}, "curves_in_HSE06": {"columns": "x | Q in u½Å | the cell's energy in eV above its own minimum, of H_i–H_i(+2) | of H_i–H_i(+1). Brackets mark a point that the curve leaves out, as one charge's electrons are changing their state there or before it, and a dash one that wasn't obtained.", "points": ["-1.99 | -4.44 | 2.598 | (2.691)", "-1.46 | -3.25 | 1.397 | (1.521)", "-0.95 | -2.11 | 0.597 | (0.746)", "-0.45 | -1.01 | 0.138 | (0.304)", "0.00 | 0.00 | 0.000 | (0.156)", "0.25 | 0.56 | 0.042 | (0.141)", "0.50 | 1.11 | 0.170 | 0.093", "0.75 | 1.67 | 0.384 | 0.028", "1.00 | 2.23 | 0.686 | 0.000", "1.58 | 3.53 | 1.739 | 0.193", "2.01 | 4.47 | 2.818 | 0.618", "2.49 | 5.53 | 4.337 | 1.411", "2.98 | 6.63 | 6.255 | 2.608"]}, "host_crystal": {"primitive_cell_Å": ["5.1136 0.0000 -0.0068", "0.0000 5.1816 0.0000", "-0.8647 0.0000 5.2237"], "supercell_matrix": [[-1, 2, -1], [1, 2, 1], [2, -1, -1]], "nearest_image_Å": 12.4, "means_over_directions_in_r²SCAN": {"optical_permittivity": 4.55, "static_permittivity": 17.6, "mean_longitudinal_optical_phonon_meV": 83}, "masses_of_one_band_and_valley_in_HSE06": {"electron": {"density_of_states": 1.6, "harmonic_mean": 1.3}, "hole": {"density_of_states": 3.1, "harmonic_mean": 2.7}}}, "notes_on_the_results": {"notes_with_values_in_HSE06_unless_they_name_another_method": ["H_i–H_i(+1) is never the lowest charge (a negative U), by at least 1.85 eV: +2 and 0 are equal at 3.47 eV from the valence band's edge.", "In the search for starts this pair at +2 lay above its separated parts at every Fermi level, so there it isn't bound, and would last only while they can't move.", "In r²SCAN a carrier spread over the cell on relaxing, so there are no values."]}, "run_times": ["HSE06 relaxation and search for lower electronic states in our DFT code, 3 runs (146 atoms): 29 to 37 s each on one H200.", "HSE06 in our DFT code: both charges' relaxations, the points of both curves, and the searches for lower electronic states (146 atoms): 225 s on one H200.", "HSE06 relaxation of the perfect supercell, and band edges in the primitive cell, in our DFT code (144 atoms): 19 s on one H200.", "HSE06 electron–phonon couplings with the band edges in our DFT code (146 atoms): 110 s on one H200.", "DD-r²SCAN in our DFT code: both charges' relaxations, the points of both curves, and the searches for lower electronic states (146 atoms): 257 s on one H200.", "DD-r²SCAN relaxation of the perfect supercell, and band edges in the primitive cell, in our DFT code (144 atoms): 17 s on one H200.", "HISS in our DFT code: both charges' relaxations, the points of both curves, and the searches for lower electronic states (146 atoms): 272 s on one H200.", "HISS relaxation of the perfect supercell, and band edges in the primitive cell, in our DFT code (144 atoms): 49 s on one H200.", "r²SCAN in our DFT code: both charges' relaxations, the points of both curves, and the searches for lower electronic states (146 atoms): 625 s on 32 vCPUs (AMD EPYC).", "r²SCAN relaxation of the perfect supercell, and band edges in the primitive cell, in our DFT code (144 atoms): 20 s on 32 vCPUs (AMD EPYC)."]}